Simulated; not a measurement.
{"material": "amorphous SiO₂/largely crystalline HfO₂ with an oxide layer of 50% Hg and 50% Lu", "family": "dipole layers between amorphous silica and largely crystalline hafnia", "design": {"dopant": "Lu", "codopant": "Hg", "share": 50}, "added_cations_1e14_per_cm2": {"Hg": 3.63, "Lu": 3.63}, "method": "Learned potentials made this structure. NEP89 quenched the two films, and PET-MAD relaxed them, and then, with every mass set to 25 u, melted the middle of the stack at 5000 K, held it at 3200 K for 4.5 ps, cooled it to 1400 K in 9 ps and then to 100 K, and relaxed it. r²SCAN at 500 eV (PAW, Γ point, dipole correction) then relaxed it for up to 12 steps, towards 0.12 eV/Å. Atoms tagged 0 stayed where the potentials put them, and those tagged 2 moved as one body. The undoped stacks' and crystalline oxides' values were calculated beforehand in the DFT code, with the same PAW files. A threshold shift is the vacuum step of a blank, which is the same stack with a layer of HfO₂, less this stack's.", "check_against_measurements": "This method missed its check: for six elements, differences between mean shifts were 0.32 V off, where 0.25 was allowed and predicting no change gives 0.44. That supports a large change's direction, and not its size. The other quantities are unchecked. No measured shift was compared for Hg. No measured shift was compared for Lu.", "limits": "There is no silicon channel, gate metal or fixed charge, and the layer was put at the interface by hand. The potentials have no explicit long-range electrostatics. PET-MAD's energies favour large dipoles more than r²SCAN's do, so it probably exaggerates differences between layers. The slab's free faces can set its gap. The melt's height is fixed by an assumed volume for each oxide, which the added thickness mostly repeats.", "note": "This is one small glass. Its step scatters from glass to glass by 0.6 to 1.2 V, depending on the layer, so only the mean of many is a prediction. A state's shares are as the DFT code divides it among the atoms, and another division would give other shares.", "zero_of_the_shifts": "The blank only adds HfO₂ to HfO₂, which should shift nothing, yet its vacuum step lies 0.26 ± 0.05 V from that of the stack with no layer, for an unknown cause. So the zero of these shifts is unsure by about that much, and those from the blank were mostly more negative than the measured ones.", "r2SCAN": {"vacuum_step_hafnia_less_silica_eV": -2.005, "slab_gap_eV": 1.312, "highest_filled_state_shares": {"O": 0.84, "Si": 0.04, "Hf": 0.0, "Lu": 0.12, "Hg": 0.0}, "lowest_empty_state_shares": {"O": 0.48, "Si": 0.01, "Hf": 0.02, "Lu": 0.03, "Hg": 0.46}, "threshold_shift_V": 0.378, "largest_force_left_eV_per_angstrom": 0.624, "dopants": {"Hg": {"effective_coordination_number": 2.26, "oxygen_bond_angstrom": 2.06, "share_of_its_oxygens_on_Si": 0.43, "share_of_its_oxygens_on_Hf": 0.43}, "Lu": {"effective_coordination_number": 5.05, "oxygen_bond_angstrom": 2.172, "share_of_its_oxygens_on_Si": 0.45, "share_of_its_oxygens_on_Hf": 0.6}}, "Si_O_Si_bridges": 42, "oxygens_on_one_Si": 12, "O_O_bonds": 0}, "structure_from_the_learned_potentials": {"cell_angstrom": [10.5, 10.5, 29.0], "elements": "O O O Si O Si Si Si O O O O O O Si O Si Si O O O O O O Si O Si O O Si Si Si O Si O O O Si Si O O O O O O O O Si O O O Si O Si O O O O O O Si O Si O Si O Si O Si O Si O O O O O O O Hf O O O O O O Hf Hf Hf O Hf O Hf O O Hf O O O O O O O O O O Hf O O Hf O O O O Hf O Hf Hf O O O O Hf O Hf O O Hf O O O Hf Hf O O Hf Hf Hf Hf O Hf Hf O O Hf O Lu O Hg Lu O O O O Lu Hg O O O Lu Hg O Hg", "tags": "101000111111111001111000110001010101111100111011101011100000001001110000112112112122122211111222121211211222112211112222212112211111212222212221111111111111111111", "positions_angstrom": [[4.782, 7.796, 11.184], [4.009, 0.845, 5.697], [1.726, 1.724, 11.952], [4.506, 9.771, 5.812], [3.148, 3.468, 6.164], [2.521, 4.906, 6.761], [3.584, 4.916, 9.707], [8.95, 2.984, 9.251], [3.965, 10.198, 11.979], [9.706, 6.034, 11.198], [9.805, 2.169, 12.947], [8.728, 8.082, 12.522], [2.789, 5.763, 10.747], [7.342, 8.38, 14.673], [6.495, 2.831, 11.29], [4.399, 2.02, 8.057], [7.486, 9.611, 6.003], [4.045, 1.988, 9.627], [5.812, 3.932, 12.275], [3.032, 0.768, 9.943], [6.469, 9.478, 12.365], [7.993, 0.663, 5.862], [10.472, 0.589, 6.246], [8.596, 8.468, 5.589], [5.248, 9.426, 11.334], [7.229, 6.827, 10.784], [9.773, 7.464, 6.145], [3.448, 8.718, 5.101], [9.188, 4.302, 8.274], [2.457, 0.348, 11.416], [3.411, 1.947, 6.76], [5.81, 5.659, 16.512], [0.634, 7.739, 5.255], [0.368, 2.644, 11.808], [2.069, 1.305, 7.418], [1.489, 9.645, 11.667], [1.204, 6.758, 12.726], [7.769, 9.11, 13.283], [0.112, 5.583, 12.507], [7.586, 3.267, 10.116], [2.666, 6.396, 6.053], [0.243, 10.16, 8.642], [9.26, 8.406, 10.021], [3.299, 3.357, 10.01], [0.808, 4.158, 12.128], [9.349, 5.873, 6.072], [5.725, 9.773, 9.808], [8.748, 7.318, 11.094], [1.386, 7.882, 9.544], [8.902, 1.745, 8.14], [5.384, 1.928, 10.518], [9.834, 4.478, 6.786], [5.173, 5.284, 10.007], [8.373, 1.617, 13.438], [10.145, 2.629, 10.321], [1.863, 9.152, 6.941], [10.144, 7.732, 7.722], [6.03, 9.548, 5.23], [9.42, 3.087, 5.98], [0.948, 4.583, 6.935], [9.185, 1.55, 6.54], [3.348, 5.159, 8.118], [5.738, 6.763, 10.216], [7.209, 9.273, 7.566], [2.166, 7.961, 5.826], [7.314, 1.81, 12.237], [0.059, 8.566, 9.043], [7.752, 2.282, 14.793], [1.078, 0.036, 7.302], [4.611, 9.432, 7.41], [5.838, 8.989, 8.364], [5.655, 7.423, 8.753], [7.146, 5.03, 15.835], [5.999, 5.766, 18.199], [1.768, 4.246, 23.847], [8.12, 2.967, 17.782], [5.956, 7.672, 20.18], [4.207, 0.737, 23.897], [10.033, 0.516, 18.283], [8.404, 0.886, 19.646], [1.803, 2.499, 21.89], [5.668, 2.542, 18.408], [1.767, 0.746, 23.843], [7.02, 7.74, 23.848], [8.675, 6.001, 18.144], [5.645, 4.24, 22.374], [0.397, 4.242, 22.371], [8.313, 5.989, 23.471], [10.417, 4.414, 16.491], [7.251, 2.542, 19.763], [5.919, 0.681, 20.211], [2.068, 6.058, 19.838], [8.409, 4.212, 20.018], [4.21, 4.239, 23.898], [5.644, 0.738, 22.375], [9.458, 0.742, 23.899], [3.506, 9.571, 18.085], [1.805, 9.49, 21.889], [6.067, 9.465, 18.25], [9.461, 4.241, 23.897], [0.725, 0.684, 20.221], [0.665, 7.681, 20.236], [9.776, 2.494, 22.081], [3.352, 5.859, 18.114], [0.803, 5.902, 18.288], [8.311, 9.488, 23.473], [9.781, 9.494, 22.084], [4.528, 2.488, 22.084], [7.4, 9.457, 19.751], [3.15, 4.245, 20.216], [7.055, 5.991, 21.888], [9.779, 5.991, 22.078], [9.685, 5.447, 13.783], [6.738, 2.881, 16.373], [3.18, 7.766, 19.932], [9.85, 4.272, 18.478], [8.31, 2.491, 23.474], [4.53, 9.488, 22.081], [7.056, 9.485, 21.89], [7.02, 4.243, 23.844], [1.769, 7.739, 23.841], [4.819, 0.572, 18.439], [1.806, 5.987, 21.885], [9.953, 7.706, 18.433], [0.608, 4.272, 20.23], [4.53, 5.988, 22.081], [0.394, 0.744, 22.374], [8.479, 7.697, 20.022], [3.219, 0.954, 19.707], [5.878, 4.279, 20.28], [2.17, 9.556, 19.741], [1.869, 2.543, 19.737], [9.461, 7.739, 23.894], [0.287, 2.451, 18.45], [0.397, 7.74, 22.369], [5.648, 7.738, 22.374], [3.061, 5.988, 23.47], [3.06, 2.49, 23.472], [4.21, 7.738, 23.898], [7.339, 6.022, 19.792], [3.061, 9.487, 23.472], [7.053, 2.489, 21.891], [7.017, 0.739, 23.844], [4.467, 4.221, 18.716], [2.841, 3.145, 17.936], [2.354, 7.716, 11.286], [8.511, 0.004, 13.646], [4.19, 4.55, 13.34], [4.644, 7.749, 18.323], [10.103, 7.569, 16.432], [0.804, 9.396, 18.317], [2.833, 5.19, 14.719], [4.987, 4.207, 16.494], [9.135, 5.894, 15.664], [6.471, 9.856, 15.711], [10.279, 0.594, 16.359], [5.144, 7.056, 16.199], [8.744, 9.373, 18.199], [2.031, 4.725, 16.647], [2.114, 7.396, 14.767], [5.656, 1.053, 16.485], [0.847, 9.523, 15.568]]}, "structure_after_r2SCAN": {"cell_angstrom": [10.5, 10.5, 29.0], "elements": "O O O Si O Si Si Si O O O O O O Si O Si Si O O O O O O Si O Si O O Si Si Si O Si O O O Si Si O O O O O O O O Si O O O Si O Si O O O O O O Si O Si O Si O Si O Si O Si O O O O O O O Hf O O O O O O Hf Hf Hf O Hf O Hf O O Hf O O O O O O O O O O Hf O O Hf O O O O Hf O Hf Hf O O O O Hf O Hf O O Hf O O O Hf Hf O O Hf Hf Hf Hf O Hf Hf O O Hf O Lu O Hg Lu O O O O Lu Hg O O O Lu Hg O Hg", "tags": "101000111111111001111000110001010101111100111011101011100000001001110000112112112122122211111222121211211222112211112222212112211111212222212221111111111111111111", "positions_angstrom": [[4.876, 7.702, 11.184], [4.009, 0.845, 5.697], [1.81, 1.67, 11.946], [4.506, 9.771, 5.812], [3.148, 3.468, 6.164], [2.521, 4.906, 6.761], [3.578, 4.885, 9.696], [9.018, 2.968, 9.231], [4.016, 10.085, 11.962], [9.802, 5.916, 11.139], [9.865, 2.108, 12.87], [8.77, 7.871, 12.465], [2.796, 5.722, 10.765], [7.632, 8.254, 14.67], [6.596, 2.742, 11.265], [4.399, 2.02, 8.057], [7.486, 9.611, 6.003], [4.065, 1.975, 9.624], [6.055, 3.933, 12.243], [3.099, 0.714, 9.942], [6.505, 9.326, 12.428], [7.993, 0.663, 5.862], [10.472, 0.589, 6.246], [8.596, 8.468, 5.589], [5.317, 9.33, 11.341], [7.312, 6.682, 10.666], [9.773, 7.464, 6.145], [3.448, 8.718, 5.101], [9.188, 4.302, 8.274], [2.517, 0.287, 11.404], [3.411, 1.947, 6.76], [6.126, 5.212, 16.58], [0.634, 7.739, 5.255], [0.46, 2.578, 11.748], [2.069, 1.305, 7.418], [1.532, 9.602, 11.677], [1.287, 6.705, 12.723], [7.88, 8.953, 13.207], [0.205, 5.491, 12.429], [7.684, 3.205, 10.141], [2.666, 6.396, 6.053], [0.243, 10.16, 8.642], [9.335, 8.343, 10.026], [3.291, 3.328, 10.016], [0.923, 4.077, 12.129], [9.349, 5.873, 6.072], [5.785, 9.738, 9.837], [8.814, 7.189, 11.001], [1.457, 7.893, 9.508], [8.902, 1.745, 8.14], [5.404, 1.932, 10.53], [9.834, 4.478, 6.786], [5.178, 5.223, 9.983], [8.479, 1.439, 13.332], [10.251, 2.619, 10.268], [1.863, 9.152, 6.941], [10.144, 7.732, 7.722], [6.03, 9.548, 5.23], [9.42, 3.087, 5.98], [0.948, 4.583, 6.935], [9.185, 1.55, 6.54], [3.348, 5.159, 8.118], [5.792, 6.682, 10.163], [7.209, 9.273, 7.566], [2.166, 7.961, 5.826], [7.339, 1.656, 12.22], [0.11, 8.56, 9.021], [7.921, 1.961, 14.776], [1.078, 0.036, 7.302], [4.611, 9.432, 7.41], [5.838, 8.989, 8.364], [5.655, 7.423, 8.753], [7.436, 4.558, 15.874], [6.416, 5.284, 18.246], [2.215, 3.776, 23.908], [8.498, 2.576, 17.824], [6.414, 7.223, 20.196], [4.654, 0.267, 23.958], [10.372, 0.081, 18.402], [8.815, 0.41, 19.693], [2.25, 2.03, 21.951], [6.099, 2.092, 18.501], [2.214, 0.276, 23.904], [7.467, 7.271, 23.908], [9.119, 5.566, 18.131], [6.092, 3.771, 22.434], [0.844, 3.773, 22.432], [8.76, 5.52, 23.532], [10.898, 3.922, 16.508], [7.679, 2.094, 19.832], [6.356, 0.218, 20.268], [2.501, 5.576, 19.898], [8.871, 3.767, 20.06], [4.657, 3.769, 23.958], [6.092, 0.269, 22.435], [9.905, 0.272, 23.96], [3.886, 9.123, 18.151], [2.252, 9.021, 21.95], [6.461, 9.066, 18.281], [9.908, 3.771, 23.958], [1.133, 0.212, 20.266], [1.089, 7.237, 20.276], [10.223, 2.024, 22.142], [3.766, 5.361, 18.201], [1.214, 5.475, 18.315], [8.758, 9.019, 23.534], [10.228, 9.024, 22.144], [4.975, 2.019, 22.145], [7.767, 8.969, 19.808], [3.586, 3.776, 20.313], [7.502, 5.522, 21.949], [10.226, 5.522, 22.139], [9.858, 5.352, 13.783], [7.046, 2.451, 16.459], [3.584, 7.299, 19.985], [10.289, 3.786, 18.53], [8.757, 2.021, 23.535], [4.977, 9.018, 22.142], [7.503, 9.016, 21.951], [7.467, 3.773, 23.905], [2.216, 7.27, 23.902], [5.186, 0.145, 18.532], [2.253, 5.518, 21.946], [10.391, 7.223, 18.616], [1.05, 3.812, 20.247], [4.977, 5.519, 22.142], [0.841, 0.275, 22.435], [8.942, 7.194, 20.106], [3.631, 0.461, 19.838], [6.348, 3.829, 20.34], [2.555, 9.086, 19.776], [2.299, 2.051, 19.822], [9.908, 7.27, 23.954], [0.726, 1.972, 18.476], [0.844, 7.27, 22.43], [6.095, 7.269, 22.435], [3.508, 5.518, 23.53], [3.507, 2.021, 23.533], [4.657, 7.268, 23.958], [7.773, 5.542, 19.845], [3.508, 9.018, 23.532], [7.5, 2.02, 21.952], [7.464, 0.27, 23.905], [4.906, 3.754, 18.841], [3.317, 2.594, 18.062], [2.463, 7.716, 11.23], [8.705, -0.174, 13.449], [4.443, 4.347, 13.32], [5.054, 7.318, 18.382], [10.584, 7.06, 16.255], [1.172, 8.951, 18.301], [3.095, 4.787, 14.773], [5.268, 3.778, 16.576], [9.459, 5.226, 15.747], [6.621, 9.608, 15.694], [10.025, 0.383, 16.434], [5.49, 6.613, 16.267], [9.147, 8.829, 18.279], [2.547, 4.15, 16.734], [1.664, 6.512, 14.864], [5.805, 0.728, 16.542], [-0.308, 9.066, 15.672]]}, "run_times": ["melt and quench of 2 cells with the learned potential PET-MAD, 64 runs (162 atoms): 2,402 to 5,779 s each on 4 vCPUs (AMD EPYC, Intel Xeon).", "r²SCAN relaxation, 122 runs (162 atoms): 155 to 1,559 s each on 16 vCPUs (AMD EPYC, Intel Xeon).", "HSE06 single point, 3 runs (162 atoms): 502 to 911 s each on 16 vCPUs (AMD EPYC, Intel Xeon)."]}